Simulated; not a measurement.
{"formula": "Ba3PtIn2", "space_group": "C2/c", "property": "orbital make-up of the electronic states", "method": {"name": "r²SCAN, with Löwdin's projections of the states", "program": "our DFT code", "known_error": "In our tests on 61 crystals, our DFT code and VASP agreed within 0.05 eV on a centre and 1 point on a share nine times in ten, but another choice of orbitals often changes a share by 10 to 60% of itself, and typically moves a centre by 0.1 eV, or by 0.3 for an early metal's d and 0.7 for a metal's p."}, "notes": ["Our DFT code projects the states on free atoms' orbitals, made orthogonal by Löwdin's method, and our own script averages over energy, so counts and shares are approximate.", "A shell's centre is the mean energy of the middle 80% of its filled states, over all its element's atoms, and its marks are the means around their 10% and 90% points. Its count includes its share of the bonds, so a formally empty shell has one too.", "Energies are from the Fermi level, and states are counted down to −12 eV, or −17 for Ba 5p, In 5s and In 5p. A shell may have gaps between its marks, so its centre is a mean and needn't be a level. Weight in a distant band can pull a mark far out, and the centre too.", "Densities of states are of both spins, and are converged to about 5%, except beside narrow peaks and in dips. Those at the Fermi level are averaged over about 0.1 eV, so beside a steep edge they take in its tail.", "The rest of the states lies in shells that aren't named, such as most elements' outer s, or in no orbital, as between the atoms. Most metals' empty p shells aren't projected on, so their neighbours' counts and shares take in part of that weight.", "The empty d shell of Ba is projected on for the shares, and not for the counts.", "The d shell of Ba is wide enough to take in part of the neighbours' states, so its weight at the Fermi level can be too high.", "These states are calculated without spin–orbit coupling, which would split Ba 5p, In 5p and Pt 5d."], "values": {"filled_shells": {"Ba 5p": {"electrons_per_atom": 6.0, "centre_eV": -14.16, "lower_mark_eV": -14.5, "upper_mark_eV": -13.9}, "Pt 5d": {"electrons_per_atom": 9.4, "centre_eV": -2.72, "lower_mark_eV": -3.1, "upper_mark_eV": -2.2}, "In 5s": {"electrons_per_atom": 1.5, "centre_eV": -5.31, "lower_mark_eV": -6.5, "upper_mark_eV": -2.1}, "In 5p": {"electrons_per_atom": 2.9, "centre_eV": -1.46, "lower_mark_eV": -5.8, "upper_mark_eV": -0.2}}, "states_at_the_fermi_level_per_eV_per_atom": 0.69, "mean_states_per_eV_per_atom_in_ranges_from_the_fermi_level": {"−1.5 to 0 eV": 0.64, "−0.3 to 0 eV": 0.74, "0 to 0.3 eV": 0.6, "0 to 1.5 eV": 0.82}, "shares_at_the_fermi_level_percent": {"Ba 5d": 43, "In 5p": 43, "Pt 5d": 5, "In 5s": 1, "the rest": 9}, "states_at_the_fermi_level_per_eV_per_atom_of_its_element": {"Ba 5d": 0.59, "Pt 5d": 0.19, "In 5s": 0.024, "In 5p": 0.88}}, "structure": {"cell": {"a": 11.209, "b": 11.531, "c": 7.307, "beta": 108.07}, "sites": [["Ba", "4e", 0, 0.0797, 0.25], ["Ba", "8f", 0.1587, 0.3839, 0.0554], ["Pt", "4e", 0, 0.8019, 0.25], ["In", "8f", 0.1619, 0.3012, 0.5799]], "relaxed_in": "r²SCAN", "starting_structure": "a calculated one from the Alexandria database"}, "ground_state": {"method": "r²SCAN", "program": "our DFT code", "energy_above_hull_meV_per_atom": 65, "magnetic_order": "none"}, "notes_on_the_results": {"notes": ["Within 1.5 eV of the Fermi level the density of states, per eV and atom and averaged over about 0.1 eV, is highest (1.16) at +1.25 eV. Within 1.5 eV of the Fermi level it is lowest (0.22) at the lower end of that range."]}, "run_times": {"this_property": ["Our DFT code, r²SCAN single point with density of states, 2 runs (12 atoms, 5×5×5 k-mesh, 810-point k-mesh for the density of states): 57 to 67 s each on 16 vCPUs (AMD EPYC).", "Of these, the runs added for the analysis of the shells (methods run: r²SCAN) used 15 vCPU-minutes.", "Of these, the runs added for the analysis of the Fermi level (methods run: r²SCAN) used 18 vCPU-minutes.", "A calculation may also rest on runs that weren't added for it."]}}